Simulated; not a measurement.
{"formula": "KSr2PuO6", "space_group": "P2_1/c", "property": "band gap", "method": {"name": "HSE06, without phonons or spin–orbit coupling", "program": "dft", "known_error": "We have no test on such magnets, and in our tests on four magnetic dioxides of actinides HSE06 missed the measured gap by 0.3 eV on average."}, "notes": ["The least direct gap is taken within one spin.", "Spin–orbit coupling, which is left out, splits a partly filled f shell, and may change this gap markedly.", "Coordinates of k are in the reciprocal axes of the conventional cell.", "The remaining notes are on the crystal's structure and ground state.", "A partly filled 5f shell has several states in r²SCAN, and a calculation can end in one that is up to 0.1 eV per atom above the lowest, with another gap and another ranking of the magnetic orders.", "r²SCAN puts the filled 5f levels of plutonium too high and the empty ones too low, so the real gap may be much wider than r²SCAN's, as it was by 1.5 to 2 eV in our tests of three dioxides.", "r²SCAN can choose the wrong magnetic order, or give one to a crystal that really has none."], "caution": "The crystal's structure or ground state is in some doubt; see the notes after the results.", "structure": {"cell": {"a": 5.971, "b": 6.349, "c": 10.327, "beta": 123.47}, "sites": [["K", "2a", 0, 0, 0], ["Sr", "4e", 0.2163, 0.0499, 0.7338], ["Pu", "2d", 0.5, 0, 0.5], ["O", "4e", 0.1872, 0.1621, 0.4638], ["O", "4e", 0.2466, 0.7483, 0.899], ["O", "4e", 0.4238, 0.092, 0.2942]], "relaxed_in": "r²SCAN", "starting_structure": "a calculated one from the Alexandria database"}, "values": {"band_gap_eV": 3.41, "gap_type": "between opposite spins", "valence_top_at": "Γ", "conduction_bottom_at": "zone-boundary point k = (0.5, 0, 0)", "least_direct_gap_eV": 3.46, "least_direct_gap_at": "Γ", "band_gap_with_spin_orbit_eV": null}, "ground_state": {"method": "r²SCAN", "program": "dft", "energy_above_hull_meV_per_atom": 0, "band_gap_eV": 2.18, "band_gap_with_spin_orbit_eV": 1.62, "magnetic_order": "ferromagnetic", "kind_of_order_is_decided_in_this_method": false}, "notes_on_the_results": {"notes": ["The valence top is in the minority spin, and the conduction bottom in the other.", "HSE06 with spin–orbit coupling isn't set up here for magnets. The change that the coupling makes in r²SCAN would leave a gap of 2.85 eV, but what it does to this partly filled shell there needn't hold in HSE06.", "The remaining notes are on the crystal's structure and ground state.", "The ground state's moments on plutonium are the spins alone, without the orbital moments that spin–orbit coupling brings. The real moments on plutonium, and their order, may be quite different, or they may vanish.", "The magnetic order is undecided, since the lowest states are too close to rank with confidence.", "The gap depends on the order: in r²SCAN and on the same k-points, another state, with opposed spins and no net moment, has a gap that is 0.07 eV wider."]}, "run_times": {"this_property": ["HSE06 single point with band energies, 2 runs (20 atoms, 24 k-points, bands at 5 k-points, spin-polarised): 5.2 to 18 min each on 16 vCPUs (Intel Xeon).", "PBEsol+U single point, 2 runs (20 atoms, 8 k-points, spin-polarised): 19 to 28 s each on 4 vCPUs (Intel Xeon).", "PBEsol+U search for the lowest filling of the orbitals (20 atoms, 8 k-points, spin-polarised, light settings): 2.2 min on 4 vCPUs (Intel Xeon).", "Together these used 6.3 vCPU-hours."]}}